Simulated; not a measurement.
{"formula": "Ac2NiSnO6", "space_group": "P2_1/c", "property": "Bader charges", "method": {"name": "r²SCAN+U (U = 2.4 eV on Ni), with Bader's analysis of the density", "program": "our DFT code", "known_error": "In our tests on over 100 crystals, our DFT code's and VASP's mean charges of an element differed by 0.01 e in the median, and by about 0.3 e at most, in perchlorates, where our DFT code's match a calculation with all the electrons."}, "notes": ["A Bader charge is not an oxidation state: in a salt it's usually smaller, and in an alloy it also counts how the atoms share the space.", "Our own script averages the atoms' charges, and gives any maximum of the density on a bond between two like atoms of a non-metal or metalloid to those atoms.", "The values leave out spin–orbit coupling.", "The remaining notes are on the crystal's structure and ground state.", "In our tests on oxides of divalent Mn or Ni, the gap in r²SCAN with a U was mostly too narrow, by up to 1.8 eV.", "r²SCAN+U can choose the wrong magnetic order, or give one to a crystal that really has none."], "structure": {"cell": {"a": 5.771, "b": 5.753, "c": 9.963, "beta": 125.31}, "sites": [["Ni", "2a", 0, 0, 0], ["Ac", "4e", 0.2434, 0.0255, 0.7494], ["Sn", "2d", 0.5, 0, 0.5], ["O", "4e", 0.1855, 0.2202, 0.4615], ["O", "4e", 0.2417, 0.7229, 0.461], ["O", "4e", 0.3237, 0.0131, 0.252]], "relaxed_in": "r²SCAN+U (U = 2.4 eV on Ni)", "starting_structure": "a calculated one from the Alexandria database"}, "values": {"mean_charges_e": {"Ni": 1.34, "Ac": 2.28, "Sn": 2.5, "O": -1.4}, "mean_basin_volumes_Å3": {"Ni": 8.7, "Ac": 20.5, "Sn": 9.4, "O": 12.7}}, "ground_state": {"method": "r²SCAN+U", "program": "our DFT code", "energy_above_hull_meV_per_atom": 0, "magnetic_order": "antiferromagnetic"}, "run_times": {"this_property": ["Our DFT code, r²SCAN+U single point with Bader charges (40 atoms, 96 k-points, spin-polarised): 6.7 min on 16 vCPUs (Intel Xeon)."]}}